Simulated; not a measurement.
{"material": "amorphous Ta₂O₅ on SiGe", "family": "amorphous insulators on silicon, germanium and other cubic channels", "design": {"channel": "SiGe", "host": "Ta", "guest": null, "share": 0.1, "nitrogen": 0}, "what": "one periodic stack of amorphous Ta₂O₅ and SiGe(001), with two interfaces", "formula": "Ta32Ge44O96Si44", "method": "A stack is periodic, with two abrupt interfaces on SiGe(001), and has no native oxide, interlayer, hydrogen or fixed charge. The insulator has just enough extra anions to take the electrons of the faces' cut bonds. The channel is an unstrained, ordered cell of eight atoms, and not a random alloy. The insulator was melted and quenched between the faces by the learned potential PET-MAD, with every mass set to 25 u, under restraints that keep the channel whole, its back bonds free of anions, the anions apart and the film unpolarised. Then r²SCAN relaxed it for up to about eight steps at one k-point, with the channel's inner planes held, and lined up the two sides by the potentials at their atoms. The insulator's edges are medians over 6 cells of the glass alone, which PET-MAD quenched and r²SCAN relaxed. They are from PBE0 with 1/ε∞ of exact exchange, in one snapshot of PET-MAD's zero-point and 300 K vibrations. The channel's edges are HSE06's at r²SCAN's lattice, with the valence edge raised as spin–orbit coupling raises r²SCAN's. The code is our DFT code, but for the channel's lattice and spin–orbit shift and the glass's ε∞, which are VASP's.", "check_against_measurements": {"summary": "This method failed its check, against internal photoemission from one group on 12 channels and photoemission from seven groups on silicon. Between channels, a change in the insulator's conduction edge over the channel's valence edge was 0.68 eV off (root mean square), where 0.5 was allowed and predicting no change gives 0.70. A change of insulator was 0.69 eV off for electrons, against 0.64, and 0.87 for holes, against 0.92. Without silica, both were about twice as far off as predicting no change. Against internal photoemission, the conduction edges of insulators other than silica lay 0.5 eV too low on silicon, on average, and 0.5 eV too high on germanium. Barriers for holes were 0.7 eV too high on average, and Al₂O₃'s and HfO₂'s on silicon 0.9 to 2.3 eV too high. Nine of the alloy channels weren't compared, SiGe among them. The channel's gap, which the barrier for electrons subtracts, is unchecked, as are the density, the permittivity and the bonds.", "properties": {}}, "caveats": ["The potential feels no long-range field, and it sets where the ions near the interface end up, and so the interface's dipole. Melting eight pairs again in r²SCAN moved their mean barriers by up to 0.7 eV, and the standard errors leave that out.", "A stack has a gap if r²SCAN gives it over 0.3 eV at its one k-point. The others are averaged in, and the mean is unsound if they are the majority.", "By our own rule, a cell is partly crystallised if its cations' strongest Bragg peak is over half a perfect crystal's. Glassy ones have 0.15 to 0.4 of it, and some lie between.", "The hybrid's gaps of these glasses can miss those of real films by about 2 eV either way. Silica's is 9.9 eV against a measured 8.9 (Afanas'ev and Stesmans, 2000)."], "this_stack": {"electron_barrier_ev": 0.717, "hole_barrier_ev": 4.081, "r2scan_gap_at_one_k_point_ev": 0.674}, "mean_of_all_stacks": {"electron_barrier_ev": 0.824, "hole_barrier_ev": 3.975, "percent_with_a_gap": 80.0}, "partly_crystallised": false, "strongest_bragg_peak_of_the_cations": 0.364, "mean_atom_of_the_channel_faces": {"bonds_to_insulator_anions": 2.062, "bonds_to_insulator_cations": 0.0, "bonds_along_the_face": 0.0, "share_with_under_four_bonds": 0.0}, "largest_force_left_ev_angstrom": 0.361, "quench_ps": 13.8, "structure_from_learned_potential": {"lattice_angstrom": [[11.106, 0.0, 0.0], [0.0, 11.106, 0.0], [0.0, 0.0, 31.486]], "sites_fractional": [["Si", 0.0033, 0.003, 0.4357], ["Ge", 0.2251, 0.1957, 0.4377], ["Si", 0.9886, 0.4028, 0.4636], ["Ge", 0.2634, 0.7775, 0.435], ["Si", 0.4706, 0.9801, 0.4468], ["Ge", 0.7394, 0.2807, 0.434], ["Si", 0.4369, 0.4649, 0.4494], ["Ge", 0.802, 0.7921, 0.4406], ["Si", 0.1095, 0.3572, 0.4023], ["Ge", 0.3794, 0.1065, 0.3936], ["Si", 0.1149, 0.8763, 0.3914], ["Ge", 0.3878, 0.6273, 0.3999], ["Si", 0.5936, 0.3896, 0.3948], ["Ge", 0.8714, 0.1324, 0.397], ["Si", 0.6266, 0.8834, 0.4033], ["Ge", 0.8959, 0.614, 0.4018], ["Si", 0.9996, 0.2473, 0.3523], ["Ge", 0.245, 0.9961, 0.3496], ["Si", 0.9972, 0.7425, 0.3517], ["Ge", 0.2432, 0.4973, 0.3578], ["Si", 0.4983, 0.2453, 0.3522], ["Ge", 0.7434, 0.0031, 0.3543], ["Si", 0.5118, 0.7538, 0.3552], ["Ge", 0.7429, 0.5094, 0.3552], ["Si", 0.1223, 0.125, 0.3086], ["Ge", 0.3778, 0.375, 0.3086], ["Si", 0.1223, 0.625, 0.3086], ["Ge", 0.3778, 0.875, 0.3086], ["Si", 0.6223, 0.125, 0.3086], ["Ge", 0.8778, 0.375, 0.3086], ["Si", 0.6223, 0.625, 0.3086], ["Ge", 0.8778, 0.875, 0.3086], ["Si", 0.0027, 0.0, 0.2645], ["Ge", 0.2472, 0.25, 0.2645], ["Si", 0.0027, 0.5, 0.2645], ["Ge", 0.2472, 0.75, 0.2645], ["Si", 0.5027, 0.0, 0.2645], ["Ge", 0.7472, 0.25, 0.2645], ["Si", 0.5027, 0.5, 0.2645], ["Ge", 0.7472, 0.75, 0.2645], ["Si", 0.1223, 0.375, 0.2205], ["Ge", 0.3778, 0.125, 0.2205], ["Si", 0.1223, 0.875, 0.2205], ["Ge", 0.3778, 0.625, 0.2205], ["Si", 0.6223, 0.375, 0.2205], ["Ge", 0.8778, 0.125, 0.2205], ["Si", 0.6223, 0.875, 0.2205], ["Ge", 0.8778, 0.625, 0.2205], ["Si", 0.0027, 0.25, 0.1764], ["Ge", 0.2472, 0.0, 0.1764], ["Si", 0.0027, 0.75, 0.1764], ["Ge", 0.2472, 0.5, 0.1764], ["Si", 0.5027, 0.25, 0.1764], ["Ge", 0.7472, 0.0, 0.1764], ["Si", 0.5027, 0.75, 0.1764], ["Ge", 0.7472, 0.5, 0.1764], ["Si", 0.1223, 0.125, 0.1323], ["Ge", 0.3778, 0.375, 0.1323], ["Si", 0.1223, 0.625, 0.1323], ["Ge", 0.3778, 0.875, 0.1323], ["Si", 0.6223, 0.125, 0.1323], ["Ge", 0.8778, 0.375, 0.1323], ["Si", 0.6223, 0.625, 0.1323], ["Ge", 0.8778, 0.875, 0.1323], ["Si", 0.9991, 0.0007, 0.088], ["Ge", 0.2475, 0.2508, 0.0923], ["Si", 0.9978, 0.5059, 0.088], ["Ge", 0.2463, 0.7496, 0.0868], ["Si", 0.5086, 0.9972, 0.0869], ["Ge", 0.7462, 0.2504, 0.0856], ["Si", 0.5048, 0.5013, 0.0895], ["Ge", 0.7492, 0.7459, 0.0877], ["Si", 0.1251, 0.3758, 0.0499], ["Ge", 0.3835, 0.136, 0.05], ["Si", 0.1127, 0.8715, 0.0439], ["Ge", 0.3856, 0.6266, 0.0454], ["Si", 0.6251, 0.3867, 0.0433], ["Ge", 0.8813, 0.1261, 0.0414], ["Si", 0.6265, 0.868, 0.041], ["Ge", 0.8943, 0.6449, 0.0416], ["Si", 0.0375, 0.2344, 0.0052], ["Ge", 0.2336, 0.0261, 0.0111], ["Si", 0.009, 0.7915, 0.9823], ["Ge", 0.2649, 0.4842, 0.0052], ["Si", 0.4716, 0.2858, 0.0064], ["Ge", 0.7774, 0.9737, 0.9972], ["Si", 0.5229, 0.7219, 0.9978], ["Ge", 0.7454, 0.5295, 0.999], ["Ta", 0.63, 0.1583, 0.9245], ["Ta", 0.3001, 0.2176, 0.6089], ["O", 0.1682, 0.274, 0.6777], ["O", 0.0813, 0.5282, 0.5553], ["O", 0.185, 0.0769, 0.859], ["O", 0.3147, 0.5733, 0.549], ["O", 0.8015, 0.4797, 0.949], ["O", 0.7316, 0.8092, 0.5917], ["O", 0.3388, 0.9042, 0.882], ["O", 0.6463, 0.9562, 0.6574], ["Ta", 0.8073, 0.448, 0.8141], ["Ta", 0.0407, 0.1581, 0.8448], ["O", 0.3856, 0.2267, 0.5607], ["O", 0.0184, 0.4765, 0.9007], ["O", 0.8296, 0.3555, 0.8605], ["O", 0.6425, 0.1642, 0.7059], ["Ta", 0.0945, 0.613, 0.9174], ["O", 0.3711, 0.3748, 0.9856], ["O", 0.032, 0.3342, 0.5079], ["O", 0.7168, 0.1228, 0.8688], ["O", 0.176, 0.5636, 0.707], ["Ta", 0.7757, 0.1843, 0.74], ["O", 0.7987, 0.8655, 0.8803], ["O", 0.4914, 0.9892, 0.734], ["O", 0.4657, 0.582, 0.6476], ["O", 0.6327, 0.2132, 0.4689], ["O", 0.5217, 0.416, 0.7076], ["Ta", 0.7867, 0.8478, 0.6454], ["O", 0.1857, 0.6313, 0.7965], ["O", 0.3037, 0.966, 0.9643], ["O", 0.2923, 0.4787, 0.4669], ["Ta", 0.741, 0.6896, 0.5463], ["O", 0.8426, 0.8036, 0.797], ["O", 0.1346, 0.8146, 0.5864], ["O", 0.7547, 0.3352, 0.7661], ["O", 0.2063, 0.5495, 0.9579], ["O", 0.4385, 0.7573, 0.9564], ["Ta", 0.5112, 0.8903, 0.7848], ["O", 0.3885, 0.9488, 0.6603], ["O", 0.6244, 0.4452, 0.8224], ["O", 0.9973, 0.4272, 0.6263], ["Ta", 0.2533, 0.8951, 0.6272], ["O", 0.3329, 0.2373, 0.4778], ["O", 0.7139, 0.569, 0.7606], ["O", 0.2061, 0.7202, 0.4859], ["O", 0.1775, 0.3969, 0.7637], ["O", 0.5599, 0.6876, 0.5565], ["O", 0.9081, 0.6827, 0.5558], ["O", 0.4866, 0.0537, 0.4914], ["Ta", 0.6859, 0.3718, 0.5781], ["O", 0.3694, 0.249, 0.8561], ["O", 0.629, 0.7973, 0.7562], ["O", 0.9306, 0.7424, 0.6373], ["Ta", 0.0163, 0.3665, 0.5683], ["O", 0.5341, 0.2024, 0.9715], ["O", 0.1076, 0.0684, 0.7211], ["O", 0.6947, 0.0205, 0.952], ["O", 0.653, 0.3539, 0.6367], ["O", 0.7685, 0.249, 0.9408], ["Ta", 0.0812, 0.553, 0.757], ["Ta", 0.0932, 0.2367, 0.7358], ["O", 0.9734, 0.2052, 0.8943], ["O", 0.9388, 0.0192, 0.8335], ["Ta", 0.8692, 0.7405, 0.8509], ["O", 0.1421, 0.2684, 0.586], ["O", 0.735, 0.7235, 0.6843], ["O", 0.5659, 0.3243, 0.8971], ["Ta", 0.4913, 0.2259, 0.5041], ["O", 0.6272, 0.6317, 0.9816], ["O", 0.897, 0.9847, 0.6388], ["O", 0.0234, 0.7125, 0.8698], ["O", 0.0424, 0.5376, 0.4735], ["O", 0.1342, 0.1357, 0.988], ["O", 0.9748, 0.6635, 0.9571], ["O", 0.738, 0.7471, 0.4916], ["O", 0.2461, 0.0519, 0.6057], ["O", 0.3068, 0.4657, 0.837], ["O", 0.4403, 0.1876, 0.6493], ["Ta", 0.4341, 0.6264, 0.5869], ["Ta", 0.8888, 0.3543, 0.9214], ["O", 0.9931, 0.3222, 0.968], ["O", 0.9, 0.886, 0.9745], ["Ta", 0.7844, 0.7215, 0.742], ["Ta", 0.5201, 0.0474, 0.6797], ["Ta", 0.2699, 0.3136, 0.806], ["O", 0.3711, 0.8775, 0.4575], ["O", 0.3177, 0.3867, 0.6347], ["Ta", 0.9908, 0.9835, 0.6895], ["O", 0.8512, 0.319, 0.5724], ["O", 0.6173, 0.9138, 0.8289], ["Ta", 0.3612, 0.0714, 0.8613], ["O", 0.9112, 0.1529, 0.7048], ["O", 0.1499, 0.5922, 0.6305], ["O", 0.1264, 0.8919, 0.6674], ["O", 0.2516, 0.6826, 0.8866], ["O", 0.11, 0.0856, 0.4582], ["O", 0.469, 0.5745, 0.8672], ["O", 0.879, 0.8826, 0.7145], ["Ta", 0.4873, 0.4154, 0.6479], ["O", 0.1335, 0.8019, 0.9478], ["O", 0.5175, 0.4563, 0.586], ["O", 0.6116, 0.2474, 0.5508], ["Ta", 0.3012, 0.8275, 0.9312], ["Ta", 0.7697, 0.9975, 0.8379], ["O", 0.3591, 0.7705, 0.6056], ["Ta", 0.3316, 0.6393, 0.8332], ["Ta", 0.1911, 0.5648, 0.5046], ["O", 0.7282, 0.5197, 0.5504], ["Ta", 0.4845, 0.4049, 0.8559], ["O", 0.4187, 0.0323, 0.8094], ["O", 0.9111, 0.9074, 0.4597], ["O", 0.1354, 0.3033, 0.8405], ["O", 0.7514, 0.0648, 0.7796], ["O", 0.4433, 0.5825, 0.7763], ["O", 0.963, 0.482, 0.7972], ["Ta", 0.0408, 0.682, 0.598], ["O", 0.9469, 0.6539, 0.7407], ["O", 0.2364, 0.1858, 0.7682], ["O", 0.4903, 0.0802, 0.8988], ["O", 0.8439, 0.3818, 0.4613], ["Ta", 0.1254, 0.442, 0.6666], ["O", 0.5007, 0.4035, 0.4905], ["O", 0.7889, 0.596, 0.8485], ["O", 0.9862, 0.2138, 0.7838], ["Ta", 0.5533, 0.473, 0.7634], ["O", 0.4542, 0.3468, 0.791], ["O", 0.0149, 0.4048, 0.7135], ["O", 0.3958, 0.7842, 0.8074]]}, "structure_after_r2scan": {"lattice_angstrom": [[11.106, 0.0, 0.0], [0.0, 11.106, 0.0], [0.0, 0.0, 31.486]], "sites_fractional": [["Si", 0.0099, 0.0045, 0.4335], ["Ge", 0.2316, 0.1921, 0.437], ["Si", 0.9946, 0.3944, 0.4613], ["Ge", 0.2662, 0.7795, 0.4322], ["Si", 0.4755, 0.9759, 0.4441], ["Ge", 0.7447, 0.2784, 0.4318], ["Si", 0.4488, 0.4648, 0.4456], ["Ge", 0.8165, 0.7932, 0.4356], ["Si", 0.1169, 0.35, 0.4015], ["Ge", 0.3845, 0.1057, 0.3926], ["Si", 0.1178, 0.8763, 0.3895], ["Ge", 0.3899, 0.6295, 0.3986], ["Si", 0.5993, 0.3872, 0.3928], ["Ge", 0.8745, 0.1316, 0.3958], ["Si", 0.6328, 0.8793, 0.4032], ["Ge", 0.9057, 0.6119, 0.4006], ["Si", 0.0008, 0.2477, 0.3513], ["Ge", 0.2473, 0.9971, 0.3486], ["Si", 0.9978, 0.7436, 0.3504], ["Ge", 0.2448, 0.4956, 0.3575], ["Si", 0.4995, 0.2457, 0.3511], ["Ge", 0.7444, 0.0023, 0.3535], ["Si", 0.5134, 0.7552, 0.3543], ["Ge", 0.747, 0.5127, 0.3545], ["Si", 0.1223, 0.125, 0.3086], ["Ge", 0.3778, 0.375, 0.3086], ["Si", 0.1223, 0.625, 0.3086], ["Ge", 0.3778, 0.875, 0.3086], ["Si", 0.6223, 0.125, 0.3086], ["Ge", 0.8778, 0.375, 0.3086], ["Si", 0.6223, 0.625, 0.3086], ["Ge", 0.8778, 0.875, 0.3086], ["Si", 0.0027, 0.0, 0.2645], ["Ge", 0.2472, 0.25, 0.2645], ["Si", 0.0027, 0.5, 0.2645], ["Ge", 0.2472, 0.75, 0.2645], ["Si", 0.5027, 0.0, 0.2645], ["Ge", 0.7472, 0.25, 0.2645], ["Si", 0.5027, 0.5, 0.2645], ["Ge", 0.7472, 0.75, 0.2645], ["Si", 0.1223, 0.375, 0.2205], ["Ge", 0.3778, 0.125, 0.2205], ["Si", 0.1223, 0.875, 0.2205], ["Ge", 0.3778, 0.625, 0.2205], ["Si", 0.6223, 0.375, 0.2205], ["Ge", 0.8778, 0.125, 0.2205], ["Si", 0.6223, 0.875, 0.2205], ["Ge", 0.8778, 0.625, 0.2205], ["Si", 0.0027, 0.25, 0.1764], ["Ge", 0.2472, 0.0, 0.1764], ["Si", 0.0027, 0.75, 0.1764], ["Ge", 0.2472, 0.5, 0.1764], ["Si", 0.5027, 0.25, 0.1764], ["Ge", 0.7472, 0.0, 0.1764], ["Si", 0.5027, 0.75, 0.1764], ["Ge", 0.7472, 0.5, 0.1764], ["Si", 0.1223, 0.125, 0.1323], ["Ge", 0.3778, 0.375, 0.1323], ["Si", 0.1223, 0.625, 0.1323], ["Ge", 0.3778, 0.875, 0.1323], ["Si", 0.6223, 0.125, 0.1323], ["Ge", 0.8778, 0.375, 0.1323], ["Si", 0.6223, 0.625, 0.1323], ["Ge", 0.8778, 0.875, 0.1323], ["Si", 0.0006, 0.9999, 0.0872], ["Ge", 0.2487, 0.2491, 0.0921], ["Si", 0.002, 0.5018, 0.0888], ["Ge", 0.2462, 0.7497, 0.0863], ["Si", 0.5039, 0.9989, 0.0882], ["Ge", 0.7478, 0.2494, 0.0868], ["Si", 0.5035, 0.5022, 0.0896], ["Ge", 0.746, 0.7486, 0.089], ["Si", 0.1269, 0.3732, 0.0492], ["Ge", 0.3802, 0.1313, 0.0483], ["Si", 0.1151, 0.8706, 0.0411], ["Ge", 0.3833, 0.6249, 0.044], ["Si", 0.6229, 0.3815, 0.0448], ["Ge", 0.8807, 0.1276, 0.0413], ["Si", 0.6202, 0.8705, 0.0435], ["Ge", 0.879, 0.6271, 0.0451], ["Si", 0.0361, 0.2348, 0.0047], ["Ge", 0.2316, 0.0265, 0.007], ["Si", 0.9688, 0.7676, 0.9984], ["Ge", 0.2694, 0.4752, 0.0046], ["Si", 0.4753, 0.2795, 0.0068], ["Ge", 0.7674, 0.975, 0.0014], ["Si", 0.5289, 0.7214, 0.0003], ["Ge", 0.7394, 0.5189, 0.9995], ["Ta", 0.6423, 0.1589, 0.9247], ["Ta", 0.3179, 0.2066, 0.6089], ["O", 0.1923, 0.3009, 0.6725], ["O", 0.1037, 0.5138, 0.552], ["O", 0.1989, 0.0787, 0.8601], ["O", 0.3321, 0.5717, 0.5425], ["O", 0.8036, 0.4835, 0.9489], ["O", 0.7445, 0.7746, 0.5923], ["O", 0.3514, 0.9003, 0.8756], ["O", 0.6569, 0.9259, 0.6563], ["Ta", 0.8187, 0.4431, 0.8108], ["Ta", 0.0591, 0.1631, 0.8445], ["O", 0.3961, 0.2087, 0.5595], ["O", 0.0178, 0.4932, 0.9014], ["O", 0.8359, 0.3572, 0.8591], ["O", 0.6343, 0.1426, 0.7028], ["Ta", 0.1136, 0.625, 0.9193], ["O", 0.3753, 0.3663, 0.9848], ["O", 0.0381, 0.3224, 0.5057], ["O", 0.7198, 0.1164, 0.8678], ["O", 0.1498, 0.57, 0.7059], ["Ta", 0.765, 0.1709, 0.737], ["O", 0.8123, 0.8647, 0.881], ["O", 0.4909, 0.9659, 0.7323], ["O", 0.4737, 0.6091, 0.6365], ["O", 0.6405, 0.2103, 0.4675], ["O", 0.5482, 0.4456, 0.7012], ["Ta", 0.7997, 0.8204, 0.6447], ["O", 0.1995, 0.6316, 0.797], ["O", 0.3109, 0.9826, 0.9589], ["O", 0.3011, 0.4725, 0.462], ["Ta", 0.7603, 0.6769, 0.5401], ["O", 0.8557, 0.816, 0.7991], ["O", 0.14, 0.7917, 0.5857], ["O", 0.7611, 0.3253, 0.7631], ["O", 0.2101, 0.5321, 0.9561], ["O", 0.4581, 0.7679, 0.9575], ["Ta", 0.5224, 0.8864, 0.7861], ["O", 0.3923, 0.906, 0.6595], ["O", 0.6361, 0.4357, 0.8198], ["O", 0.9927, 0.4483, 0.6195], ["Ta", 0.2591, 0.8828, 0.6227], ["O", 0.3358, 0.2324, 0.4787], ["O", 0.7308, 0.5644, 0.7614], ["O", 0.208, 0.7169, 0.4824], ["O", 0.1898, 0.3961, 0.7581], ["O", 0.5789, 0.6932, 0.5426], ["O", 0.9265, 0.6676, 0.554], ["O", 0.4948, 0.0509, 0.4883], ["Ta", 0.7036, 0.3692, 0.5719], ["O", 0.3863, 0.2462, 0.8489], ["O", 0.6469, 0.7959, 0.7574], ["O", 0.9436, 0.7151, 0.6375], ["Ta", 0.0304, 0.3568, 0.5648], ["O", 0.5476, 0.2052, 0.9716], ["O", 0.1172, 0.0861, 0.7039], ["O", 0.7006, 0.0211, 0.9526], ["O", 0.6749, 0.3666, 0.6313], ["O", 0.7795, 0.2509, 0.9363], ["Ta", 0.0926, 0.5518, 0.7613], ["Ta", 0.1002, 0.2374, 0.7316], ["O", 0.9954, 0.2242, 0.8923], ["O", 0.9476, 0.0305, 0.835], ["Ta", 0.885, 0.741, 0.8512], ["O", 0.1546, 0.2666, 0.5876], ["O", 0.7493, 0.7025, 0.686], ["O", 0.5713, 0.3226, 0.8961], ["Ta", 0.4974, 0.2219, 0.5016], ["O", 0.6319, 0.631, 0.9833], ["O", 0.9055, 0.9621, 0.6357], ["O", 0.0398, 0.721, 0.8695], ["O", 0.0523, 0.5265, 0.4726], ["O", 0.1305, 0.1367, 0.9855], ["O", 0.9923, 0.6759, 0.9584], ["O", 0.7665, 0.7445, 0.4878], ["O", 0.2495, 0.0396, 0.605], ["O", 0.3263, 0.4609, 0.8303], ["O", 0.4384, 0.1345, 0.6461], ["Ta", 0.4521, 0.6427, 0.5753], ["Ta", 0.9, 0.3678, 0.9199], ["O", 0.9924, 0.3256, 0.9679], ["O", 0.8748, 0.8681, 0.9815], ["Ta", 0.7976, 0.7233, 0.7434], ["Ta", 0.5228, 0.0109, 0.6769], ["Ta", 0.2924, 0.3076, 0.7976], ["O", 0.3719, 0.8787, 0.4562], ["O", 0.3785, 0.363, 0.6304], ["Ta", 0.9981, 0.9729, 0.6851], ["O", 0.8656, 0.3068, 0.5705], ["O", 0.6275, 0.9045, 0.8313], ["Ta", 0.3751, 0.0679, 0.8598], ["O", 0.8997, 0.1287, 0.7049], ["O", 0.1775, 0.5756, 0.629], ["O", 0.132, 0.8793, 0.6653], ["O", 0.2701, 0.6718, 0.8843], ["O", 0.1157, 0.085, 0.4572], ["O", 0.4835, 0.567, 0.8665], ["O", 0.8927, 0.8663, 0.7129], ["Ta", 0.5189, 0.4462, 0.6408], ["O", 0.1783, 0.7832, 0.9459], ["O", 0.5485, 0.4762, 0.5792], ["O", 0.6182, 0.2465, 0.5488], ["Ta", 0.3256, 0.8385, 0.9297], ["Ta", 0.7804, 0.9927, 0.8376], ["O", 0.3724, 0.7875, 0.5885], ["Ta", 0.3489, 0.6333, 0.8329], ["Ta", 0.2033, 0.5605, 0.4998], ["O", 0.7496, 0.508, 0.5392], ["Ta", 0.4979, 0.399, 0.853], ["O", 0.4375, 0.0328, 0.8074], ["O", 0.9178, 0.9104, 0.4577], ["O", 0.1601, 0.3003, 0.8341], ["O", 0.7492, 0.0565, 0.7791], ["O", 0.4639, 0.5837, 0.7752], ["O", 0.9793, 0.458, 0.7956], ["Ta", 0.0527, 0.6553, 0.5971], ["O", 0.9567, 0.6533, 0.7509], ["O", 0.2506, 0.1829, 0.7603], ["O", 0.4956, 0.084, 0.8992], ["O", 0.8495, 0.3767, 0.4603], ["Ta", 0.1092, 0.4456, 0.6652], ["O", 0.5054, 0.3995, 0.4875], ["O", 0.8088, 0.5942, 0.8434], ["O", 0.0126, 0.203, 0.7808], ["Ta", 0.5703, 0.4734, 0.7596], ["O", 0.4695, 0.3432, 0.782], ["O", 0.0055, 0.3821, 0.7103], ["O", 0.4078, 0.7797, 0.8064]]}, "definitions": "The barrier for holes is the channel's valence edge less the insulator's, and that for electrons is the insulator's conduction edge less the channel's. By our own rule, the glass's valence edge passes over one filled level for every 20 anions, which in oxides usually puts it 0.2 to 0.7 eV under the highest, and with nitrogen can put it further. Its conduction edge passes over up to as many empty levels that are spread over fewer than ten atoms.", "run_times": ["r²SCAN and HSE06 on the channel's crystal in our DFT code (8 atoms): 40 s on 16 vCPUs (AMD EPYC).", "melt, quench and vibrations of the glass with PET-MAD, 6 runs (98 atoms): 900 to 1,981 s each on 4 vCPUs (AMD EPYC, Intel Xeon).", "r²SCAN relaxation of the glass in our DFT code, 6 runs (98 atoms): 135 to 507 s each on 16 vCPUs (AMD EPYC, Intel Xeon).", "levels of the glass in our DFT code, once with HSE06 and twice with dielectric-dependent PBE0, 6 runs (98 atoms): 205 to 414 s each on 16 vCPUs (AMD EPYC).", "melt and quench of the insulator on the channel with PET-MAD, 10 runs (216 atoms): 1,024 to 3,684 s each on 16 vCPUs (AMD EPYC).", "r²SCAN relaxation of the stack in our DFT code, 10 runs (216 atoms): 202 to 468 s each on 16 vCPUs (AMD EPYC, Intel Xeon)."]}